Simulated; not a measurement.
{"formula": "Ca2Ti3O8", "space_group": "C2/m", "property": "point defect", "of": {"defect": "Cl on O's site", "site": ["O", "4i", 0.3965, 0, 0.548]}, "method": {"name": "r²SCAN supercell at one k-point, searched from several starting structures in PBEsol, corrected for its size, and set against HSE06's band edges", "program": "VASP 6.6.1, with our DFT code for the band edges and the permittivity, and pydefect 0.10.1 for the correction", "known_error": "Twenty donors' levels were 0.15 eV from measured ones on average, but the seven deeper than 0.1 eV were 0.4 off and the worst 1.4; formation energies were 0.5 eV off for Schottky and Frenkel pairs, nearly all in halides, and a like calculation of neutral oxygen vacancies was 0.8 eV off."}, "notes": ["Charges from +1 to −1 were calculated, in a supercell of 78 atoms whose images lie 10.1 Å apart. There, at one mean-value k-point, away from Γ, VASP relaxed twelve defect structures with PBEsol, and then, with r²SCAN, the best at each charge that the defect held. A relaxation stops, often at its first step in the second functional, once it is predicted to gain under 4 meV more in the first or 8 meV in the second, and that gain is counted. One that runs out of steps may have up to 50 meV left. The size correction (after Kumagai and Oba) uses a static permittivity of 11 to 65 by axis. Of three sites it is on the one that is lowest at a charge of +1, by 0.28 and 0.53 eV in PBEsol. Its other charges were started only there, and on another site its levels may differ.", "Only the nearest neighbours are listed, so longer bonds may be left out. In such a compound of Ti, HSE06's gap may be too wide as well as too narrow, and the levels' depths err with it. The edges' error also passes into the formation energies of charged states, and of those with a shallow or localised carrier.", "The remaining notes are on the crystal's structure and ground state.", "In a wide-gap oxide of Ti, V, Nb, Ta, Mo or W, the gap in r²SCAN is typically 0 to 15% below the measured edge of absorption, by our tests."], "caution": "Some of these results are doubtful; see the notes after them.", "values": {"host_band_gap_eV": 4.42, "stable_charges": [1], "further_charges_may_be_stable": true, "transition_levels": [], "formation_energy_with_fermi_level_at_valence_band_top_eV": {"+1": -2.68}, "formation_energy_with_fermi_level_in_mid_gap_eV": -0.47, "growth_for_these_energies": {"favours_the_defect": "most", "chemical_potentials_from_elements_at_0_K_eV": {"Cl": -2.62, "O": -4.23}, "in_equilibrium_with": ["the phases into which the crystal would decompose, in its place", "solid CaTi₂O₅ (structure by analogy)", "solid CaTiO₃ from the Materials Project", "solid CaCl₂ from the Materials Project", "solid Ti₄O₇ from the Materials Project"]}}, "structure": {"cell": {"a": 11.134, "b": 6.07, "c": 5.05, "beta": 110.51}, "sites": [["Ca", "4i", 0.2747, 0, 0.8382], ["Ti", "2a", 0, 0, 0], ["Ti", "4h", 0, 0.2662, 0.5], ["O", "4i", 0.0994, 0, 0.4054], ["O", "4i", 0.3965, 0, 0.548], ["O", "8j", 0.1037, 0.2201, 0.8933]], "relaxed_in": "r²SCAN", "starting_structure": "a calculated one from the Materials Project"}, "ground_state": {"method": "r²SCAN", "program": "our DFT code", "energy_above_hull_meV_per_atom": 9, "magnetic_order": "none"}, "notes_on_the_results": {"notes": ["Aligned by the mean electrostatic potential, HSE06's valence-band top lies 0.67 eV below r²SCAN's, and its conduction-band bottom 0.53 eV above r²SCAN's, whose gap is 3.22 eV with the supercell's settings. Unless it is said below, a deep level stays put while those edges move, so its depth changes by that edge's shift.", "It isn't known whether the defect can turn negative.", "At a charge of +1, it has 2 Ti at 2.49 Å, 2 Ca at 2.61 to 3.12 Å and 4 O at 2.72 to 2.91 Å, where O had 2 Ti at 1.90 Å, 1 Ca at 2.32 Å and 3 O at 2.52 to 2.80 Å, and lies 0.5 Å off the site. At a charge of 0 the defect has the localised electron. 59% of its orbital is on one Ti, with 21% on another Ti nearby. The first Ti's 5 bonds to O, of 1.86 to 2.09 Å, lengthen by between 0.01 and 0.11 Å, and its bond to Cl, of 2.49 Å, shortens by 0.01 Å.", "These energies put the crystal 9 meV per atom above its competing phases of other formulas, which is within the functional's error, so it is taken as level with them, which narrows the chemical potentials' range or fixes them.", "The following capture's numbers are only for information, and aren't settled, since the energy of one of its two charges isn't. At a charge of 0 the defect can capture a hole from the valence-band top, which frees 3.85 eV. The atoms then move, by 1.5 amu^½ Å in mass-weighted distance, and give 0.96 eV to phonons, so the emission peaks at 2.89 eV. Of that relaxation, 0.37 eV is the correction for the cell's size, mostly for the ions' polarisation beyond it. The motion and its forces are only those within the cell. By the forces that set off that motion, the phonons' mean energy is 70 meV, and so the Huang–Rhys factor is 14. That makes the band 0.61 eV wide at half its height in the cold, and 0.65 eV at 300 K. The two states' parabolas cross 2.2 eV up, which is the classical barrier to capture without light. Any error in HSE06's gap passes into these energies.", "At a charge of −1 the extra electrons spread widely from each of the search's usual starting structures that settled in PBEsol, whose conduction band lies too low. So four distorted starting structures were relaxed again at a k-point where that band lies 0.12 eV higher. None gave a settled structure with those electrons localised in the gap. A DX centre isn't ruled out.", "An electron traps itself beside it by 0.57 eV, and in the perfect crystal by 0.53 eV, so the defect hardly binds it, and the energy and levels at a charge of 0 aren't counted.", "These numbers aren't settled, and are only for information. With the Fermi level at the valence-band top, the formation energy came out at 1.18 eV at a charge of 0. A localised carrier's energy is from an orbital of the distorted cell without it, and moves with its band edge from r²SCAN to HSE06. Counted from the valence-band top, the runs put the level (+1/0) at 3.85 eV.", "Cl₂ and O₂ are taken as no richer than at 1000 K and 1 bar, and all else is at 0 K. With the Fermi level less than 2.68 eV above the valence-band top its energy is below zero, so it would form until it had pushed the Fermi level back. The supercell's shape and volume were held, and the strain around this Cl reaches its images, so the formation energies may be too high or too low."]}, "run_times": {"this_property": ["Our DFT code, r²SCAN single point (13 atoms, 60 k-points): 7 s on 4 vCPUs (Intel Xeon 6975P-C).", "Our DFT code, HSE06 single point with band energies (13 atoms, 32 k-points, bands at 7 k-points): 51 s on 16 vCPUs (AMD EPYC).", "Our DFT code, r²SCAN single point with band energies (13 atoms, 135 k-points, bands at 4 k-points): 11 s on 4 vCPUs (AMD EPYC).", "Our DFT code, r²SCAN DFPT Γ-point phonons, permittivity and Born charges with their ground state (13 atoms, 60 k-points, further k-points of its own for the field's response): 38 s on 4 vCPUs (AMD EPYC 9R45).", "pydefect, finite-size charge corrections, 14 runs: 2 to 3 s each on 4 vCPUs (AMD EPYC), summing to 33 s.", "Its runs, timed or not, include those on the perfect crystal, and any on an element, but not those behind its hull of competing phases."]}}